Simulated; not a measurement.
{"formula": "AgAl3As2Se2", "space_group": "P-4m2", "property": "point defect", "of": {"defect": "Sr on Ag's site"}, "method": {"name": "HSE06 supercell at one k-point, with the atoms held where r²SCAN left them after a search in PBEsol, and corrected for its size", "program": "VASP 6.6.1, with our DFT code for the band gap and the permittivities, and pydefect 0.10.1 for the correction", "known_error": "Twenty donors' levels were 0.13 eV from measured ones on average, but the eight deeper than 0.1 eV were 0.3 off and the worst 1.2."}, "notes": ["Charges from +1 to −1 were calculated, in a supercell of 64 atoms whose images lie 11.3 Å apart. There, at one mean-value k-point, away from Γ, VASP relaxed eleven defect structures with PBEsol, and then, with r²SCAN, the best at each charge that the defect held. A relaxation stops, often at its first step in the second functional, once it is predicted to gain under 4 meV more in the first or 8 meV in the second, and that gain is counted. One that runs out of steps may have up to 50 meV left. The size correction (after Kumagai and Oba) uses a static permittivity of 8.9 to 9.4 by axis.", "Only the nearest neighbours are listed, so longer bonds may be left out.", "A shallow level's depth isn't the hybrid's own, since the model takes its mass and permittivity from the study in r²SCAN.", "The remaining notes are on the crystal's structure and ground state.", "r²SCAN puts Cu's and Ag's filled d levels too high, so such a compound's gap is typically 0.6 to 1.1 eV too narrow, and can close."], "caution": "Some of these results are doubtful; see the notes after them.", "structure": {"cell": {"a": 3.989, "c": 11.963}, "sites": [["Ag", "1a", 0, 0, 0], ["Al", "1d", 0, 0, 0.5], ["Al", "2f", 0.5, 0.5, 0.2622], ["As", "2g", 0, 0.5, 0.3806], ["Se", "2g", 0, 0.5, 0.8536]], "relaxed_in": "r²SCAN", "starting_structure": "a calculated one, made by putting other elements into a structure from the Materials Project or the Crystallography Open Database and relaxing it with the learned potential PET-OMat"}, "values": {"host_band_gap_eV": 2.06, "stable_charges": [1, 0], "transition_levels": [{"charges": "+1/0", "above_valence_band_eV": 2.03, "below_conduction_band_eV": 0.03, "kind": "shallow donor"}]}, "ground_state": {"method": "r²SCAN", "program": "our DFT code", "energy_above_hull_meV_per_atom": 18, "magnetic_order": "none"}, "notes_on_the_results": {"notes": ["VASP then ran HSE06 on two of the defect's structures and on the perfect cell, with the atoms held. Those are the states that were stable in r²SCAN or might become so, and the hybrid hasn't tested any other charge. The valence-band top is the perfect cell's highest level, moved by r²SCAN's step from its k-point to the true top, and the gap of 2.1 eV is HSE06's by our DFT code.", "As the Fermi level rises through the gap, the defect's charge goes from +1 to 0. (+1/0) is shallow: no deeper state of its electron was found, and a hydrogen-like model with a calculated band mass of 0.18 free-electron masses binds it by roughly 0.029 eV. No negative state was found to be stable in the gap.", "Counting from the valence-band top, the study from r²SCAN's energies, in the same gap, has (+1/0) shallow, about 0.029 eV from the conduction-band bottom by a hydrogen-like model.", "At a charge of +1, it has 4 Se at 2.89 Å, where Ag had 4 Se at 2.65 Å.", "In HSE06 some of the charge is in a band at a charge of 0, so that state is left out.", "At a charge of −1 the extra electrons spread widely from each of the search's usual starting structures that settled in PBEsol, whose conduction band lies too low. So four distorted starting structures were relaxed again at a k-point where that band lies 0.44 eV higher. The lowest structure that kept those electrons localised was relaxed in r²SCAN at the usual k-point, and kept them there too.", "These further numbers aren't settled. A state at a charge of 0 isn't counted, since some of the charge is in a band. If it is counted, then by HSE06's own states, at +1 and 0, (+1/0) lies 0.14 eV inside the conduction band. The energy of so spread an electron depends on the cell. At its one k-point, the perfect crystal's lowest empty level lies 0.48 eV above the conduction-band bottom, and the electron gains up to 0.09 eV by exchange with itself."]}, "run_times": {"this_property": ["Our DFT code, r²SCAN single point (8 atoms, 50 k-points): 8 s on 4 vCPUs (AMD EPYC).", "Our DFT code, HSE06 single point with band energies (8 atoms, 50 k-points, bands at 2 k-points): 29 s on 16 vCPUs (AMD EPYC).", "Our DFT code, r²SCAN single point with band energies (8 atoms, 150 k-points, bands at 4 k-points): 11 s on 4 vCPUs (AMD EPYC).", "Our DFT code, r²SCAN DFPT Γ-point phonons, permittivity and Born charges with their ground state (8 atoms, 100 k-points, further k-points of its own for the field's response): 30 s on 16 vCPUs (AMD EPYC).", "pydefect, finite-size charge corrections, 12 runs: 2 to 4 s each on 4 vCPUs, summing to 33 s.", "Its runs, timed or not, include those on the perfect crystal, and the semilocal search for the defect's structures."]}}